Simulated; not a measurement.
{"fragment": "COOH", "formula": "CHO2", "covered_by": "CO*, 6 in the cell, or 6.0 a nm²", "face": "Rh(111)", "about": "Part of a network of reactions for the thermal atomic layer deposition of Rh on itself. The slab was cut from the crystal at rev-vdW-DF2's lattice (a = 3.811 Å), and is 6.6 Å thick, with its lowest 50% of atoms held. In rev-vdW-DF2's tests of this slab with Cl, CO and an adatom, a finer k-mesh than the energies' moved an energy of adsorption by up to 0.01 eV (0.6%), a wider cell (where the site was the same) by 0.04 eV (2.1%), and more held layers by 0.06 eV (3.0%), where the percentages are of those energies' mean size. The clean slab has no moment in rev-vdW-DF2, but r²SCAN+rVV10 has a magnetic state that is 3 meV an atom lower, which isn't used.", "method": "Plane-wave PAW DFT in our DFT code. rev-vdW-DF2 made the structures and vibrations, from starts that learned potentials proposed, and r²SCAN+rVV10, optB88-vdW and RPBE are single points on those structures. optB88-vdW is close kin to rev-vdW-DF2, so their agreement shows little. RPBE has no dispersion, so it binds large fragments too weakly, to the slab and to each other. A star marks what is adsorbed. Energies are electronic, with no zero-point energy unless they say so. PET-MAD ran with D3 dispersion. The slab is Rh64, with its lowest 32 atoms held, in a cell of 1.01 nm² by 22.5 Å, with a dipole correction. Its k-mesh is 2×2 shifted for structures and 3×3 shifted for energies, which are extrapolated from a Gaussian smearing of 0.2 eV. Each energy had a search for lower electronic states. rev-vdW-DF2's also tested for a magnet, and the other methods have spin only where it found one. In a bond or a structure the slab's atoms are marked (s) and the layer's (l), and z is from the slab's highest atom under the layer alone. Atoms count as bonded within 1.22 times the sum of their covalent radii plus 0.1 Å, and hollows of different stacking aren't told apart. Wavenumbers are with the slab held still, so by the reduced mass the stretch of a bond to one of its atoms is too low, by up to about half where that atom is much the lighter. The layer is held still too, so the stretch of a heavy atom's bond to one of its light atoms can be several times too low. The layer's copies are spectators, and whatever the equation names is added to them. Every structure has that same count, which stay whole on the slab but are arranged anew, and its energy is taken against the layer alone, as its own search arranged it, which needn't be the lowest way. What is added can squeeze the spectators into the rest of a small cell, which can cost more than on a wide face at this coverage. Only a metal atom that is added, bare or in a complex, may bond to spectators, and not if one of its ligands is their like. Any other bond to one counts as another species, and so as another step. Whether such a layer would form, or last at a process's temperature, isn't tested here.", "the_layer_alone_in_rev-vdW-DF2": {"copies_by_their_bonds": {"C to 3 Rh": 6}}, "known_errors": ["Against 9 binding energies of H, O and small molecules on Ru, Rh and Ir, derived from measurements, the mean absolute error was 0.33 eV (29% of the mean size) in rev-vdW-DF2, 0.49 (43%) in r²SCAN+rVV10, 0.33 (29%) in optB88-vdW and 0.29 (25%) in RPBE. In rev-vdW-DF2, all of them were too strong. RPBE's error is mostly that of NH₃ and two alkanes, which it binds too weakly or not at all. In rev-vdW-DF2, 7 differences between them of over 0.2 eV (0.61 on average) were 25% off, and 100% had the right sign. So rev-vdW-DF2 missed our pass mark (0.2 eV and 25%, with differences under 50% off and 85% right in sign). Trends between faces are barely tested. No measured case had a halogen, a precursor or a large ligand, or was on Mo or a compound.", "That check is of clean faces. Among spectators only two values were checked, water's binding among O on Ru and CO's barrier to burning among O on Rh (with 0.44 of a layer, against the measured 0.5), and the mean absolute error was 0.18 eV (20% of the mean size) in rev-vdW-DF2, 0.33 (37%) in r²SCAN+rVV10, 0.18 (21%) in optB88-vdW and 0.27 (30%) in RPBE. These are too few for a pass.", "A lower arrangement may exist. A fragment that is no step's reactant has seldom had such a start.", "Of 161 random states and tops on covered faces, a search twice as long from another seed found one lower by over 0.1 eV for 29 (18%), by 1.12 eV at most, and only a higher one for 25. It found one for 1 of the 2 that had none.", "In 14 random cases with no spin in the narrower cells, VASP's r²SCAN+rVV10 gave the saddles' heights over their two ends within 0.008 eV of this program's on average (1.0% of their mean size), and 0.04 eV at worst."], "search": "The learned potential PET-MAD relaxed 72 starts, and then 32 changes to the lowest. Some were set aside, as it bonded to a spectator (10 starts). Another learned potential relaxed the lowest again. DFT relaxed 4 of the proposed structures.", "reaction": "2 H2O(g) + CH4(g) → COOH* + 3.5 H2(g)", "its_energy_eV": {"covered": {"rev-vdW-DF2": 1.11, "r²SCAN+rVV10": 1.12, "optB88-vdW": 0.98, "RPBE": 2.11, "range": "1.13 eV, 85% of their mean size (0.14 eV without RPBE)", "signs": "agree"}, "clean": {"rev-vdW-DF2": 1.16, "r²SCAN+rVV10": 1.21, "optB88-vdW": 1.09, "RPBE": 2.01}}, "rise_from_the_clean_face_eV": {"rev-vdW-DF2": -0.05, "r²SCAN+rVV10": -0.08, "optB88-vdW": -0.11, "RPBE": 0.1, "range": "0.21 eV, of values near zero (0.06 eV without RPBE)", "signs": "differ, but only by RPBE's"}, "in_rev-vdW-DF2": {"bonded": "O to 1 Rh; C to 1 Rh", "bonded_on_the_clean_face": "O to 1 Rh; C to 1 Rh", "bonds_to_the_slab_Å": {"O1–Rh(s)": [2.12], "C2–Rh(s)": [2.0]}, "own_bonds_Å": {"O1–C2": 1.26, "C2–O3": 1.31, "O3–H4": 0.99}, "bader_charge_e": -0.13, "bader_charges_e": {"O1": -1.03, "C2": 1.35, "O3": -1.08, "H4": 0.62}, "work_function_eV": {"the_layer_alone": 6.9, "with_it": 6.69}, "wavenumbers_cm-1": "79 147 178 285 358 475 660 721 1165 1247 1447 3348", "to_the_nearest_spectators_Å": ["H4–O(l) 1.89", "H4–O(l) 2.99", "O1–C(l) 3.22"], "structure_Å": "O1 0.00 0.00 1.93; C2 0.76 -1.00 1.83; O3 1.26 -1.48 2.94; H4 1.93 -2.20 2.79; Rh(s) -0.33 0.50 -0.10; Rh(s) 1.01 -1.74 -0.01; O(l) 3.55 -3.12 2.51; O(l) 1.00 -5.03 2.57; C(l) -3.16 0.61 1.85"}, "run_times": ["a search for a fragment's layers with the learned potential PET-MAD (104 atoms): 1,546 s on 16 vCPUs (AMD EPYC).", "anneals by molecular dynamics, and relaxations with a learned potential, and not DFT (76 atoms): 81 s on one shared H100.", "relaxations with a learned potential, and not DFT, 2 runs (76 to 80 atoms): 2 to 3 s each on one shared H100.", "rev-vdW-DF2 relaxation of a slab in our DFT code, 8 runs (76 to 80 atoms): 43 to 235 s each on 16 vCPUs (AMD EPYC, Intel Xeon).", "rev-vdW-DF2 single point on a slab in our DFT code, with a search for lower electronic states, 4 runs (76 to 80 atoms): 33 to 343 s each on 16 vCPUs (AMD EPYC).", "a search for a fragment's poses with the learned potential PET-MAD (68 atoms): 197 s on 16 vCPUs (AMD EPYC).", "a search for a fragment's poses among spectators with the learned potential PET-MAD (80 atoms): 389 s on 16 vCPUs (Intel Xeon).", "r²SCAN+rVV10 single point on a slab in our DFT code, with a search for lower electronic states, 2 runs (76 to 80 atoms): 179 to 191 s each on 16 vCPUs (AMD EPYC).", "optB88-vdW single point on a slab in our DFT code, with a search for lower electronic states, 2 runs (76 to 80 atoms): 56 to 77 s each on 16 vCPUs (AMD EPYC, Intel Xeon).", "RPBE single point on a slab in our DFT code, with a search for lower electronic states, 2 runs (76 to 80 atoms): 35 to 45 s each on 16 vCPUs (AMD EPYC).", "rev-vdW-DF2 force constants of an adsorbate by finite differences in our DFT code (80 atoms): 414 s on 16 vCPUs (AMD EPYC)."]}